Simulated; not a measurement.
{"formula": "Sr3Ta4O12", "space_group": "Im-3", "property": "orbital make-up of the electronic states", "method": {"name": "r²SCAN, with Löwdin's projections of the states", "program": "our DFT code", "known_error": "In our tests on 61 crystals, our DFT code and VASP agreed within 0.05 eV on a centre and 1 point on a share nine times in ten, but another choice of orbitals often changes a share by 10 to 60% of itself, and typically moves a centre by 0.1 eV, or by 0.3 for an early metal's d and 0.7 for a metal's p."}, "notes": ["Our DFT code projects the states on free atoms' orbitals, made orthogonal by Löwdin's method, and our own script averages over energy, so counts and shares are approximate.", "A shell's centre is the mean energy of the middle 80% of its filled states, over all its element's atoms, and its marks are the means around their 10% and 90% points. Its count includes its share of the bonds, so a formally empty shell has one too.", "What a shell has below the lowest energy that is counted, as in the 2s bands of N, O and F, is left out, so its count can be short.", "Energies are from the Fermi level, and states are counted down to −12 eV. A shell may have gaps between its marks, so its centre is a mean and needn't be a level. Weight in a distant band can pull a mark far out, and the centre too.", "Densities of states are of both spins, and are converged to about 5%, except beside narrow peaks and in dips. Those at the Fermi level are averaged over about 0.1 eV, so beside a steep edge they take in its tail.", "The rest of the states lies in shells that aren't named, such as most elements' outer s, or in no orbital, as between the atoms. Most metals' empty p shells aren't projected on, so their neighbours' counts and shares take in part of that weight.", "The empty d shell of Sr is projected on for the shares, and not for the counts.", "The d shell of Sr is wide enough to take in part of the neighbours' states, so its weight at the Fermi level can be too high.", "These states are calculated without spin–orbit coupling, which would split Ta 5d."], "values": {"filled_shells": {"Ta 5d": {"electrons_per_atom": 2.6, "centre_eV": -6.61, "lower_mark_eV": -8.8, "upper_mark_eV": -0.4}, "O 2p": {"electrons_per_atom": 5.0, "centre_eV": -6.19, "lower_mark_eV": -8.4, "upper_mark_eV": -4.5}}, "states_at_the_fermi_level_per_eV_per_atom": 0.18, "mean_states_per_eV_per_atom_in_ranges_from_the_fermi_level": {"−1.5 to 0 eV": 0.07, "−0.3 to 0 eV": 0.17, "0 to 0.3 eV": 0.2, "0 to 1.5 eV": 0.27}, "shares_at_the_fermi_level_percent": {"Ta 5d": 86, "O 2p": 10, "Sr 4d": 3, "the rest": 2}, "states_at_the_fermi_level_per_eV_per_atom_of_its_element": {"Sr 4d": 0.033, "Ta 5d": 0.74, "O 2p": 0.029}}, "structure": {"cell": {"a": 7.988}, "sites": [["Sr", "6b", 0, 0.5, 0.5], ["Ta", "8c", 0.25, 0.25, 0.25], ["O", "24g", 0, 0.2496, 0.2619]], "relaxed_in": "r²SCAN", "starting_structure": "a calculated one from the Alexandria database"}, "ground_state": {"method": "r²SCAN", "program": "our DFT code", "energy_above_hull_meV_per_atom": 26, "magnetic_order": "none"}, "notes_on_the_results": {"notes": ["Within 1.5 eV of the Fermi level the density of states, per eV and atom and averaged over about 0.1 eV, is highest (0.37) at +1.15 eV. Unaveraged, it is under 0.002, as in a gap or a very light band, from about −3.97 to −0.77 eV."]}, "run_times": {"this_property": ["Our DFT code, r²SCAN single point with density of states, 2 runs (19 atoms, 7×7×7 k-mesh, 12×12×12 k-mesh for the density of states): 20 to 33 s each on 16 vCPUs.", "Of these, the runs added for the analysis of the shells (methods run: r²SCAN) used 5.3 vCPU-minutes.", "Of these, the runs added for the analysis of the Fermi level (methods run: r²SCAN) used 8.8 vCPU-minutes.", "A calculation may also rest on runs that weren't added for it."]}}